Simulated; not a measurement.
{"formula": "Ti5Zn4Al", "space_group": "P4/mmm", "property": "magnetic ground state among collinear orders", "method": {"name": "r²SCAN", "program": "dft", "known_error": "On metals with no moment on V to Ni or in an f shell in our tests, it told rightly whether a magnet has a net moment or is an antiferromagnet in 4 of 7, gave moments to 7 of 18 that have no magnetic order, and made weak magnets' moments several times too large. Its competing phases and elements may have used any of our builds. Put on one zero, their energies agreed within 0.13 meV per atom in nine of ten, but about one magnetic run in fifty ended in another state."}, "notes": ["The moments are spins alone, and a site's is that within a sphere whose radius is about 0.4 of its atom's shortest bond.", "A label such as Ti1 counts that element's sites, in the structure's order.", "The polarisation is averaged over about 0.1 eV.", "r²SCAN can give a metal moments that are too large, or that the real one lacks, and can choose the wrong order."], "caution": "Some of these results are doubtful; see the notes after them.", "structure": {"cell": {"a": 2.809, "c": 19.669}, "sites": [["Ti", "1a", 0, 0, 0], ["Ti", "2g", 0, 0, 0.1977], ["Ti", "2g", 0, 0, 0.3952], ["Zn", "2h", 0.5, 0.5, 0.0988], ["Zn", "2h", 0.5, 0.5, 0.2965], ["Al", "1d", 0.5, 0.5, 0.5]], "relaxed_in": "r²SCAN", "starting_structure": "a calculated one from the Open Quantum Materials Database"}, "values": {"magnetic_order": "ferrimagnetic", "kind_of_order_is_decided_in_this_method": false, "net_moment_μB_per_formula_unit": 2.76, "magnetisation_T": 0.21, "site_moments_μB": {"Ti1": -0.77, "Ti2": 0.75, "Ti3": 0.75}, "spin_polarisation_at_fermi_level_percent": 7, "list_of_orders": [{"order": "the ground state's order (spins opposed in none of the Ti2–Ti3 pairs at 3.89 Å and all of the Ti1–Ti2 pairs at 3.89 Å)", "energy_meV_per_magnetic_atom": -2.8}, {"order": "spins opposed in half of the Ti2–Ti3 pairs at 3.89 Å and half of the Ti1–Ti2 pairs at 3.89 Å", "energy_meV_per_magnetic_atom": -1.6}, {"order": "spins opposed in all of the Ti2–Ti3 pairs at 3.89 Å and all of the Ti1–Ti2 pairs at 3.89 Å", "energy_meV_per_magnetic_atom": -1.5}, {"order": "parallel spins", "energy_meV_per_magnetic_atom": 0}]}, "ground_state": {"method": "r²SCAN", "program": "dft", "energy_above_hull_meV_per_atom": 1}, "notes_on_the_results": {"notes": ["By their coarse meshes of k-points, the list's energies can be several meV off.", "The magnetic order is undecided, since the lowest states are too close to rank with confidence. One of them has a net moment of 1.0 μB per formula unit, and the values are for another. Spins are parallel out to 2.81 Å, and opposed in all of the Ti1–Ti2 pairs at 3.89 Å and in none of the Ti1–Ti1 pairs at 3.97 Å.", "This is the lowest state found from 31 collinear starts. The list's distances and energies, per Ti, are from rougher runs with fewer k-points, on the structure relaxed from parallel spins. With the full k-points, and relaxed only where that promised a gain, this state lies 2.4 meV per Ti below parallel spins. Relaxing this order promised next to no gain, so its structure is the one to which the parallel start relaxed. The list leaves out further states, from −1.2 up."]}}